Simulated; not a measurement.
{"formula": "CaCu2Ga5", "space_group": "Immm", "property": "relaxed structure and formation energy", "method": {"name": "r²SCAN", "program": "dft", "known_error": "On alloys and other crystals with few anions or none in our tests, it missed measured formation enthalpies by 0.05 eV per atom and volumes by 1.5% on average. Its competing phases and elements may have used one too. Put on one zero, their energies agreed within 0.13 meV per atom in nine of ten, but about one magnetic run in fifty ended in another state."}, "notes": ["A learned potential took the relaxation's first steps, and DFT finished it. No distortion of lower symmetry was looked for, except any that an order of spins or orbitals brings, so the crystal may be unstable against one.", "The hull is built from a list of measured and predicted phases of these elements, in the same method. Most of those were relaxed by a learned potential and then loosely by DFT, which in a few left the potential's cell as it was.", "In our tests the cohesive energies of 22 transition metals missed by 0.4 eV per atom on average, and a compound carries its elements' errors in proportion.", "The states at the Fermi level are averaged over about 0.1 eV.", "A label such as Ga1 counts that element's sites, in the structure's order.", "The formation energy is relative to fcc Ca, fcc Cu and α-Ga.", "Our list of phases has no other structure of this formula, so none was compared."], "values": {"formation_energy_eV_per_atom": -0.282, "energy_above_hull_meV_per_atom": 33, "cohesive_energy_eV_per_atom": 3.29, "band_gap_eV": 0.0, "states_at_fermi_level_per_eV_per_atom": 0.26, "unenhanced_sommerfeld_coefficient_mJ_per_K2_per_mol_of_atoms": 0.6, "density_g_per_cm3": 6.29, "volume_Å3_per_atom": 17.02, "magnetic_order": "none", "dimensions_of_bonding": 3, "is_polar": false, "nearest_neighbours_Å": {"Cu–Ga": 2.39, "Ca–Cu": 3.16}, "neighbours": {"Ca": "4 Cu at 3.16 Å and 10 Ga (8 at 3.28 and 2 at 3.55 Å)", "Cu": "7 Ga (1 at 2.39, 2 at 2.41 and 4 at 2.58 Å) and 2 Ca at 3.16 Å", "Ga1": "2 Cu at 2.39 Å (180° apart), 8 Ga at 2.80 Å and 2 Ca at 3.55 Å", "Ga2": "3 Cu (1 at 2.41 and 2 at 2.58 Å), 6 Ga at 2.72 to 2.91 Å and 2 Ca at 3.28 Å"}, "shortest_distances_of_other_pairs_Å": {"Ca–Ca": 3.96, "Cu–Cu": 3.96}, "lowest_mixture_of_other_formulas": [{"formula": "Ca2CuGa7", "space_group": "P4mm", "share_of_atoms": 0.625, "formation_energy_eV_per_atom": -0.433, "structure_is_by_analogy": true}, {"formula": "CuGa", "space_group": "C2/m", "share_of_atoms": 0.375, "formation_energy_eV_per_atom": -0.116, "structure_is_from": "our own calculations"}], "energy_above_that_mixture_meV_per_atom": 33}, "structure": {"cell": {"a": 3.96, "b": 7.093, "c": 9.696}, "sites": [["Ca", "2a", 0, 0, 0], ["Cu", "4j", 0.5, 0, 0.2534], ["Ga", "2d", 0.5, 0, 0.5], ["Ga", "8l", 0, 0.1914, 0.3513]], "relaxed_in": "r²SCAN", "before_relaxation": {"source": "a calculated one from the Alexandria database", "space_group": "C2/m", "cell": {"a": 10.532, "b": 7.22, "c": 4.022, "beta": 111.12}, "sites": [["Ca", "2a", 0, 0, 0], ["Cu", "4i", 0.253, 0, 0.7471], ["Ga", "2b", 0, 0.5, 0], ["Ga", "8j", 0.1477, 0.3066, 0.6525]]}}, "notes_on_the_results": {"notes": ["The crystal's relaxation began in space group C2/m with 8 atoms in the primitive cell, and ended within 0.03 Å of the higher symmetry of space group Immm.", "The relaxed crystal is itself among the listed phases, one from Alexandria.", "No moments survive from a start with parallel spins."]}, "run_times": {"relaxation_and_ground_state": ["The learned potential PET-MAD, first guess at the structure, which DFT may not use (8 atoms): 14 s on 4 vCPUs (AMD EPYC).", "r²SCAN single point, 2 runs (8 atoms): 13 s (72 k-points, spin-polarised) and 20 s (288 k-points, light settings) on 4 vCPUs (AMD EPYC).", "r²SCAN single point (8 atoms, 288 k-points, spin-polarised, light settings): 9 s on 16 vCPUs (AMD EPYC).", "r²SCAN relaxation, 2 runs (8 atoms, 7 steps): 15 s (288 k-points) and 28 s (640 k-points) on 16 vCPUs (AMD EPYC).", "r²SCAN single point with band energies (8 atoms, 320 k-points, bands at 462 k-points): 15 s on 16 vCPUs (AMD EPYC).", "Together these used 21 vCPU-minutes."]}}